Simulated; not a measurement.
{"formula": "CoRuSe2", "space_group": "P-4m2", "property": "plasma frequency and Fermi velocity", "method": {"name": "r²SCAN+rVV10", "program": "The DFT code and BoltzTraP2 26.3.1", "known_error": "In our tests on 28 metals, its plasma frequencies missed the measured ones by 13% in the median and were mostly too high, most of all in the magnets Fe and FeSn, at 1.7 and 2.6 times the measured."}, "notes": ["BoltzTraP2 interpolated the bands from 250 irreducible k-points. The sums over the Fermi surface are at 300 K, without spin–orbit coupling. The plasma frequency is Drude's, unscreened. All electrons are taken to have one mean free path λ, which isn't calculated. Correlations that make electrons heavier are left out.", "The remaining notes are on the crystal's structure and ground state.", "r²SCAN puts the magnetic metals Cr, Fe and Co too low in energy beside many of their compounds, so this crystal's energy above the hull may be too high."], "structure": {"cell": {"a": 3.769, "c": 5.356}, "sites": [["Co", "1a", 0, 0, 0], ["Ru", "1b", 0.5, 0.5, 0], ["Se", "2g", 0, 0.5, 0.2638]], "relaxed_in": "r²SCAN+rVV10", "starting_structure": "a calculated one from the Alexandria database"}, "values": {"plasma_frequency_eV": 3.36, "rms_fermi_velocity_1e5_m_per_s": 4.78, "resistivity_times_mean_free_path_1e-16_ohm_m2": 21.2, "lowest_plasma_frequency_eV": 1.23, "highest_plasma_frequency_eV": 4.02, "resistivity_times_mean_free_path_along_best_axis_1e-16_ohm_m2": 14.8, "resistivity_times_mean_free_path_along_worst_axis_1e-16_ohm_m2": 159}, "ground_state": {"method": "r²SCAN+rVV10", "program": "dft", "energy_above_hull_meV_per_atom": 218, "magnetic_order": "none"}, "notes_on_the_results": {"notes": ["The plasma frequency is 4.02 eV in the ab plane and 1.23 along c, with a root mean square of 3.36. On their own k-mesh, these sums have 0.36 states per eV and atom at the Fermi level.", "The resistivity times λ is 14.8 × 10⁻¹⁶ Ω m² in the ab plane and 159 along c, with a harmonic mean of 21.2."]}, "run_times": {"this_property": ["r²SCAN+rVV10 single point with band energies, 3 runs (4 atoms, 576 k-points): from 13 s (bands at 320 k-points) to 22 s (bands at 250 k-points) on 4 vCPUs (AMD EPYC), summing to 51 s.", "BoltzTraP2, band interpolation and Boltzmann transport, 2 runs (4 atoms, 4 bands): 3 s (100 irreducible k-points) and 3 s (250 irreducible k-points) on 4 vCPUs (AMD EPYC).", "Together these used 3.8 vCPU-minutes."]}}